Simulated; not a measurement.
{"formula": "Ba2ErRuO6", "space_group": "Fm-3m", "property": "Mössbauer parameters", "of": {"nucleus": "99Ru"}, "method": {"name": "r²SCAN", "program": "our DFT code", "known_error": "In our tests its isomer shifts missed 11 measured ones by 0.06 mm/s on average, of a range of 1.9."}, "notes": ["The parameters are for atoms at rest. Velocities are for the γ ray of 89.4 keV.", "The hyperfine field rests on the calculated magnetic order, leaves out its orbital and dipolar parts, which can be as large, and isn't given as a value. In our tests on two oxides, with parallel spins, it was 0.9 and 2.9 times the measured one.", "The remaining notes are on the crystal's structure and ground state.", "Er is calculated as trivalent, with its 4f electrons held in the core, so their moment and levels are left out. Its PAW file is pslibrary's, regenerated with an added f projector that was set by agreement with VASP.", "r²SCAN can choose the wrong magnetic order, or give one to a crystal that really has none."], "caution": "The crystal's structure or ground state is in some doubt; see the notes after the results.", "values": {"sites": {"Ru": {"isomer_shift_mm_per_s": 0.08, "quadrupole_coupling_mm_per_s": 0, "contact_hyperfine_field_T": null}}}, "structure": {"cell": {"a": 8.313}, "sites": [["Ba", "8c", 0.25, 0.25, 0.25], ["Er", "4a", 0, 0, 0], ["Ru", "4b", 0.5, 0.5, 0.5], ["O", "24e", 0.2645, 0, 0]], "relaxed_in": "r²SCAN", "starting_structure": "a calculated one from the Materials Project"}, "ground_state": {"method": "r²SCAN", "program": "our DFT code", "energy_above_hull_meV_per_atom": 0, "magnetic_order_without_4f_moments": "antiferromagnetic"}, "notes_on_the_results": {"notes": ["At Ru the calculation gives a contact hyperfine field of size 49.2 T.", "By Löwdin's projections, Ru's d orbitals hold 5.94 electrons. These counts move charge from anions to cations, so they compare only between sites with like neighbours, and to about 0.03 electron.", "The isomer shift is against Ru metal, from the density at the nucleus by a straight line that is fitted to the measured shifts of 11 sites. Four of those are complex ions, which we calculated in salts of our own choice. Any hyperfine field from the 4f moments of Er is left out.", "The remaining notes are on the crystal's structure and ground state.", "Without a U, the gap in r²SCAN of a compound with moments on an open d shell can be several times too narrow.", "The ground state leaves out spin–orbit coupling, which is strong on Ru, and can change or remove the moments, and with them the order and any gap."]}, "run_times": {"this_property": ["Our DFT code, r²SCAN single point with electric field gradients (20 atoms, 150 k-points, spin-polarised): 32 s on 16 vCPUs (AMD EPYC).", "Our DFT code, r²SCAN single point (20 atoms, 150 k-points, spin-polarised): 18 s on 16 vCPUs (AMD EPYC).", "Together these used 13 vCPU-minutes."]}}